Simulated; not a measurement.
{"film": "NbSi2", "face": "NbSi₂(10-12)", "precursor": "NbH3Cp2", "co_reactants": ["SiH2Cl2"], "abbreviations": {"CpH": "cyclopentadiene, C5H6", "Cp": "cyclopentadienyl, C5H5"}, "about": "A calculated cycle of thermal atomic layer deposition (ALD), in growth on one face of the film itself, so it says nothing of nucleation on another material. Its values are calculated, and use a measurement only where they say so. The precursor and the process may never have been tried, and volatility wasn't calculated. * marks an adsorbed species, (g) a gas and (s) a solid. Formulas show which atoms are joined, and no multiple bonds.", "caveat": "In rev-vdW-DF2's tests of this slab with Cl, CO and an adatom, a finer k-mesh than the energies' moved an energy of adsorption by up to 0.006 eV (0.5%), a wider cell (where the site was the same) by 0.01 eV (1.0%), and more held layers by 0.03 eV (2.5%), where the percentages are of those energies' mean size.", "series": ["Thermal ALD on NbSi₂(10-12) with SiH2Cl2, in which the metal's precursor changes", "Thermal ALD on NbSi₂(10-12) from NbH3Cp2, in which the co-reactant changes", "Thermal ALD from NbH3Cp2 and SiH2Cl2, in which the film or its face changes"], "conditions": "NbH3Cp2 at 10 Pa for 2 s, then SiH2Cl2 at 100 Pa for 10 s, each followed by 5 s in vacuum.", "method": {"slab": "The slab was cut from the crystal at rev-vdW-DF2's lattice (a = 4.810, c = 6.607 Å), and is 7.6 Å thick, with its lowest 52% of atoms held and Si outermost. In rev-vdW-DF2 it had the lowest surface energy, by only 1 to 3%, of 24 endings of 6 low-index faces that aren't polar, each in its smallest cell, at chemical potentials midway between those of the film's equilibria with its two neighbouring solids.", "dft": "Plane-wave PAW DFT in our DFT code. Each adsorbed fragment and each step was calculated alone on a slab about 11 to 14 Å wide. Learned potentials proposed poses and paths, and rev-vdW-DF2 gave the structures and the adsorbates' harmonic vibrations. r²SCAN+rVV10, optB88-vdW and RPBE are single points on those. optB88-vdW is close kin to rev-vdW-DF2, so their agreement shows little. RPBE has no dispersion, and can leave a molecule unbound on those structures, which acts as a false barrier to its landing, so its kinetics means little for bulky precursors.", "network": "The steps were listed by rule: the loss of each ligand, the scissions of small fragments, chosen transfers of H and of ligands, and the ways to volatile products. A step outside that list may be faster. A metal complex or silane that any of our cycles doses is taken only in the pose in which it lands, even where a step makes it on the face. Some have a form that is lower by 0.2 to about 2 eV, so such a step can be far too slow. A larger ligand breaks down only by the one or two routes that a rough search with the learned potential PET-MAD found easiest, and takes H in one order. That choice matters: for one Ru precursor, adding other cycles' carbon fragments cut the growth 7 to 600 times, and the precursor's own deposition thousands of times.", "rates": "Harmonic transition-state theory, on the adsorbates' own modes less a saddle's lowest, with those under 50 cm⁻¹ raised to that, and ideal gases with their full entropy. There's no tunnelling, and equivalent paths count once. Diffusion and a molecule's landing in its adsorbed state are assumed to have no barrier. An atom joins or leaves a solid, with no barrier, as a bare adatom. On a flat face a lone one usually lies well above the solid, so the last ligand may leave more easily at a real step or island. A metal atom can also do so with one of the face's O, as at a kink, and in a further run with one halogen. Either can give etching, which may or may not be real. Where DFT's layers of a compound film's own elements, or of Al or Zn, gather into islands, atoms also pass straight between those and the solids, which can speed etching as well as growth, though a step's values are a lone adatom's. Other atoms first have to leave theirs.", "simulation": "Our own mean-field rate equations, with 15 sites a nm² and nothing fitted to measurements, ran from the clean face for up to 100 cycles. Residues can go on building up for thousands, so even a growth that isn't marked as still changing may later fall, or stop. By-products never return, one with a metal, Si or B but no C or H leaves no faster than its vapour pressure in that functional allows (where it isn't also a reactant, and the calculated solids and 100 Pa of O2 can make it up; RPBE's is often many powers of ten above the others', and can give false etching), and the face keeps its structure. In a cycle, residues stay on top and block the face, and a solid that their chemical potentials favour is only noted. The precursor was also run by itself, on the steps that all its cycles on this face share, and once more with its metal's carbides, nitrides, oxides and phosphides free to grow and one atomic layer of the film within reach. Any carbon of its own can also become graphite, with no barrier, in a third such run, and in no other. In those three its own O, and its N except on a nitride, are crowded as its other fragments are. No other solid has a surface of its own, so the model can miss the growth of an oxide that ends a real window. The cycles ended sooner only where they repeated exactly, or were very slow to integrate. Any others are marked as still changing if their deposit varied by over 5% plus 0.005 atoms a nm² in the last 30, unless they swing. A swing's mean can depend on the time steps. The metal and each calculated compound of the film's two elements can grow, with no barrier to nucleation or to mixing, though a bare metal atom reaches a compound only through its pure solid, and one atomic layer of the earlier film can react in each cycle, or in the whole of a reactant's run by itself. Many windows rest on that depth. Si or B that nothing takes up stays adsorbed, so its dose limits itself by assumption. Bare foreign adatoms that are under 1e-20 a site name no solid, unless the face also holds islands of them, or bare carbon chains.", "crowding": "A fragment's binding weakens as in DFT's layers of it, or of one with the same two or more atoms other than H, and steeply beyond the densest, which a small cell can make too sharp for a large ligand. Any other, and NH3, is raised by the layer's spreading pressure times its van der Waals footprint, and if it's volatile by at most its binding. Any attraction in DFT's layers is left out, unless single atoms gather into islands. A gas with a calculated vapour pressure counts as volatile above 1e-4 Pa, a sharp switch that can itself start or stop the growth. Only this cycle's own layers lend their curves, so another cycle on this face may crowd the same fragment differently. A molecule that may lie on top of the layer takes almost no room, so one that evaporates slowly can pile up past a layer. A metal complex's saddle is raised as its reactants are, and any other by the mean of its two sides. There are no hydrogen bonds between unlike species, so NH3 and H2O are hindered too much. In 5678 of our rev-vdW-DF2 calculations of a fragment or a saddle in a layer of another, made after this rule was chosen, the mean rise was 0.52 eV, and 0.80 eV by this rule, whose mean error was 0.50 eV (77% of the rises' mean size). 40% of those layers were of O, CO, Cl or F, and 75% on pure metals. A full layer can jam, since a step's products need their whole size in it, which can give a false lack of growth. Growth can be very sensitive to those sizes: making one residue 7% smaller cut one cycle's a hundredfold, and giving fragments that differ only in H their own sizes, in place of one, moved some onsets by over 200 K, in several functionals alike. The model also assumes that H crowds only H, that bare metal atoms crowd only each other, that a co-reactant's own O, N, halogen, Si, B, Al or Zn species crowd only each other (but for O beside a halide or oxide precursor), and that all the rest crowd each other. In DFT's layers those groups do crowd each other. The assumption stands in for a real layer's defects and for reactions on top of it, so the groups' amounts can add up to more than a real face holds. One further run has a single group. Where a layer was calculated in two cells, and its lone fragment binds more strongly in the wider one than in the narrower, that gain is left out, as is any smaller repulsion."}, "checks_against_measurements": ["This model missed our pass mark against published processes (70% of each outcome right, and temperatures within 50 K, better than guessing their median and 75% in order). So did an earlier version, whose cases guided its changes. It ran at its own doses, on flat faces, and is fitted to no case, but wasn't built blind to any. Growth counted, self-limited or not, at any temperature that the paper tried, unless one foreign solid stayed favoured. The figures are rev-vdW-DF2's. Its new cases are too few for a pass. Of 6 processes that grew the metal, it grew it in 3, but all of those are just old cases with one more dose. In 6 that grew an oxide or a nitride, it grew no metal, but nothing else either. For 7 precursors, its temperatures of decomposition were a mean 219 K from the published ones (42% of the absolute temperature; +162 K with its sign), or 120 K (23%; +40 K) if their carbon can become graphite, against 85 K for guessing their median. Many of the published ones are only upper bounds, and one is disputed. On the old cases, which are no test of the changes, it grew the metal in 19 of the 24 that did (RPBE in 4, and rev-vdW-DF2 in 2 if every adsorbate crowds every other), and wrongly in 3 of the 11 that didn't. It was off by 78 K (16%; +58 K) in 18 lowest reported temperatures of growth, against 47 K for guessing, and by 267 K (50%; +255 K) in 8 of decomposition, or 126 K (24%; +37 K) with graphite, against 86 K. Temperatures outside 50 to 650 °C count as those ends, and without graphite 9 of the 15 precursors didn't decompose below 650 °C. Most of the processes that grew the metal burn the ligands of Ru, Rh or Ir, and none confirms the model's growth from a chloride, or of a silicide or an aluminide.", "Against the tabulated enthalpies of 26 whole reactions of 12 precursors (halides, carbonyls and RuO₄), for each molecule of precursor, the mean absolute error was 1.57 eV (47% of the mean size) in rev-vdW-DF2, 1.59 (47%) in r²SCAN+rVV10, 1.94 (57%) in optB88-vdW and 1.76 (52%) in RPBE. Every one was too far uphill in every method, so the methods' spread doesn't show this error. VASP repeated three of them in all but RPBE, and was a further 0.05 to 0.36 eV uphill (2% to 13% of the error). In rev-vdW-DF2, 93 differences between them of over 0.3 eV (5.1 on average) were 15% off, and 95% had the right sign. So rev-vdW-DF2 missed our pass mark (0.5 eV and 15%). For 3 that burn two precursors' ligands, the mean absolute error was 5.53 eV (8.9% of the mean size) in rev-vdW-DF2, 4.46 (7.1%) in r²SCAN+rVV10, 5.67 (9.1%) in optB88-vdW and 4.88 (7.8%) in RPBE. So rev-vdW-DF2 missed our pass mark (the same).", "Against 15 barriers of small molecules on Ru, Rh, Ir and NiAl, derived from measurements (three are those of functionals that match molecular beams, one of them RPBE), the mean absolute error was 0.41 eV (46% of the mean size) in rev-vdW-DF2, 0.50 (55%) in r²SCAN+rVV10, 0.35 (39%) in optB88-vdW and 0.16 (18%) in RPBE. On average rev-vdW-DF2 put the 7 from the gas 0.56 eV (77%) too low, the 5 splittings on the surface 0.29 eV (31%) too low and the 3 recombinations 0.28 eV (22%) too high. In rev-vdW-DF2, 29 differences between them of over 0.2 eV (0.87 on average) were 58% off, and 86% had the right sign. So rev-vdW-DF2 missed our pass mark (0.2 eV and 25%, with differences under 50% off and 85% right in sign). RPBE met it. Trends between faces are barely tested. No measured case had a halogen, a precursor or a large ligand, or was on Mo or a silicide.", "Against 9 binding energies of H, O and small molecules on Ru, Rh and Ir, derived from measurements, the mean absolute error was 0.33 eV (29% of the mean size) in rev-vdW-DF2, 0.49 (43%) in r²SCAN+rVV10, 0.33 (29%) in optB88-vdW and 0.29 (25%) in RPBE. In rev-vdW-DF2, all of them were too strong. RPBE's error is mostly that of NH₃ and two alkanes, which it binds too weakly or not at all. In rev-vdW-DF2, 7 differences between them of over 0.2 eV (0.61 on average) were 25% off, and 100% had the right sign. So rev-vdW-DF2 missed our pass mark (0.2 eV and 25%, with differences under 50% off and 85% right in sign). Trends between faces are barely tested. No measured case had a halogen, a precursor or a large ligand, or was on Mo or a compound."], "this_network": {"fragments": 93, "steps": {"with a saddle": 121, "with no saddle on their lowest proposed path": 2, "with an estimated top": 6, "dropped, since a fragment of theirs falls apart by itself": 1}, "layers": 14}, "how_steps_are_given": "Each functional's list is the reaction energy and the barrier (electronic, in eV), and log10 of the rate constant per second at 200, 300 and 400 °C. All are for the bare face, and count from reactants that lie apart, so crowding changes them. A rate is the constant times each reactant's coverage, and a landing's is for one site at its dose's pressure. The bonds and the prefactor are rev-vdW-DF2's, and the prefactor goes with the electronic barrier at 300 °C. The lists of fastest steps rank only scissions, chosen transfers and desorption, and not additions or most other reverse steps, which may be faster.", "cycle": {"simulation": "rev-vdW-DF2's at 625 °C", "outcome": "self-limited growth, with solid SiC favoured", "its last cycle's balance for each Nb atom, to two figures, without traces but with side reactions, which an endless supply of gas can make huge": "NbH3Cp2(g) + 6600 SiH2Cl2(g) → NbSi2(s) + 6600 SiCl2(g) + 5 C2H2(g) + 6600 H2(g) + 0.071 CH3(g) + 4 HCl(g)", "route": "One closed route along that cycle's net flows, for one unit of NbSi2. Others run beside it, so its net reaction needn't be the balance.", "net": {"reaction": "NbH3Cp2(g) + 4 SiH2Cl2(g) → NbSi2(s) + 2 SiCl2(g) + 5 C2H2(g) + 7/2 H2(g) + 4 HCl(g)", "electronic energy, and free energy at 200, 300 and 400 °C with each gas at 1 bar, in eV": {"rev-vdW-DF2": [15.65, 8.29, 6.9, 5.51], "r²SCAN+rVV10": [17.3, 9.93, 8.55, 7.16], "optB88-vdW": [15.84, 8.47, 7.09, 5.7], "RPBE": [14.39, 7.03, 5.64, 4.25]}, "agreement": "The functionals agree on the sign at 300 °C, where they differ by up to 2.91 eV, or 41% of its mean size.", "by_other_methods": {"about": "Enthalpy at 298 K, partly from measurement. The gases and the solid's free atoms are in each method, in Gaussians, with rev-vdW-DF2's vibrations. The atoms condense by their elements' measured enthalpies of sublimation (CRC Handbook, 2000), and a compound forms from its elements in rev-vdW-DF2. It has no spin–orbit coupling, whose lowering of a heavy atom would put deposition further downhill. No rate or simulation uses it. Against the tabulated enthalpies of 12 reductions of gaseous halides and oxides by H₂, the mean absolute error was 0.46 eV (20% of the mean size) in ωB97M-V, 0.55 (23%) in ωB97M(2) and 0.35 (15%) in CCSD(T). So ωB97M-V missed our pass mark (0.5 eV and 15%). On the 26 reactions by which the slabs' methods were checked, the mean absolute error was 0.72 eV (21% of the mean size) in ωB97M-V, 0.85 (25%) in ωB97M(2) and 0.32 (9.4%) in CCSD(T). On the 3 that burn ligands, the mean absolute error was 1.68 eV (2.7% of the mean size) in ωB97M-V, 1.68 (2.7%) in ωB97M(2) and 0.32 (2.1%) in CCSD(T) (on the 1 that gave a value). No scored case had Rh or Ir.", "enthalpy_at_25_°C_eV": {"CCSD(T)": 14.32, "ωB97M-V": 14.46, "ωB97M(2)": 14.76}}}, "doses": [{"dose": "NbH3Cp2", "sum": "NbH3Cp2(g) → Nb(cyclo[CCHCHCHCH])* + C2H2(g) + CCC* + 7/2 H2(g)", "steps": [{"step": "NbH3Cp2(g) → NbH3Cp2*", "rev-vdW-DF2": [-1.51, 0.0, 3.7, 3.7, 3.7], "r²SCAN+rVV10": [-1.64, 0.0, 3.7, 3.7, 3.7], "optB88-vdW": [-1.54, 0.0, 3.7, 3.7, 3.7], "RPBE": [-0.16, 0.0, 0.2, 0.1, 0.1]}, {"step": "NbH3Cp2* → NbH3(cyclo[CCHCHCHCH])(Cp)* + H*", "rev-vdW-DF2": [-0.82, 0.33, 11.1, 11.4, 11.6], "r²SCAN+rVV10": [-0.92, 0.46, 9.6, 10.1, 10.6], "optB88-vdW": [-0.66, 0.48, 9.4, 10.0, 10.4], "RPBE": [-0.31, 0.83, 5.7, 7.0, 7.8], "bonds_at_the_saddle": "C–H 1.44 Å", "log10_prefactor": 14.2}, {"step": "NbH3(cyclo[CCHCHCHCH])(Cp)* → NbH3(Cp)* + cyclo[CCHCHCHCH]*", "rev-vdW-DF2": [-1.11, 1.2, 1.2, 3.5, 5.1], "r²SCAN+rVV10": [-1.24, 1.38, -0.6, 2.0, 3.8], "optB88-vdW": [-1.07, 1.13, 2.1, 4.2, 5.7], "RPBE": [-0.93, 0.94, 4.1, 5.9, 7.1], "bonds_at_the_saddle": "Nb–C 3.06 Å", "log10_prefactor": 14.1}, {"step": "NbH3(Cp)* → NbH2(Cp)* + H*", "rev-vdW-DF2": [-0.58, 0.31, 10.4, 10.9, 11.3], "r²SCAN+rVV10": [-0.65, 0.33, 10.1, 10.7, 11.1], "optB88-vdW": [-0.59, 0.31, 10.4, 10.9, 11.3], "RPBE": [-0.6, 0.29, 10.5, 11.0, 11.4], "bonds_at_the_saddle": "Nb–H 2.59 Å", "log10_prefactor": 13.6}, {"step": "NbH2(Cp)* → NbH(Cp)* + H*", "rev-vdW-DF2": [-0.22, 0.25, 10.7, 11.2, 11.5], "r²SCAN+rVV10": [-0.32, 0.14, 12.0, 12.2, 12.4], "optB88-vdW": [-0.18, 0.28, 10.4, 10.9, 11.3], "RPBE": [-0.41, 0.07, 12.7, 12.8, 12.8], "bonds_at_the_saddle": "Nb–H 2.45 Å", "log10_prefactor": 13.4}, {"step": "NbH(Cp)* → Nb(Cp)* + H*", "rev-vdW-DF2": [-0.06, 0.54, 8.1, 9.1, 9.7], "r²SCAN+rVV10": [-0.1, 0.59, 7.6, 8.6, 9.3], "optB88-vdW": [-0.03, 0.56, 7.9, 8.8, 9.5], "RPBE": [-0.1, 0.51, 8.4, 9.3, 9.9], "bonds_at_the_saddle": "Nb–H 2.56 Å", "log10_prefactor": 13.8}, {"step": "Nb(Cp)* → Nb(cyclo[CCHCHCHCH])* + H*", "rev-vdW-DF2": [0.16, 1.55, -2.4, 0.1, 2.0], "r²SCAN+rVV10": [0.12, 1.67, -3.8, -1.0, 1.0], "optB88-vdW": [0.2, 1.66, -3.7, -0.9, 1.1], "RPBE": [0.36, 1.77, -4.8, -1.8, 0.3], "bonds_at_the_saddle": "C–H 1.71 Å", "log10_prefactor": 13.8}, {"step": "cyclo[CCHCHCHCH]* → cyclo[CCCHCHCH]* + H*", "rev-vdW-DF2": [-0.41, 1.01, 4.5, 6.0, 7.1], "r²SCAN+rVV10": [-0.51, 1.19, 2.6, 4.5, 5.8], "optB88-vdW": [-0.38, 1.08, 3.8, 5.5, 6.6], "RPBE": [-0.28, 1.09, 3.7, 5.3, 6.6], "bonds_at_the_saddle": "C–H 1.56 Å", "log10_prefactor": 15.0}, {"step": "cyclo[CCCHCHCH]* → CHCHCHCC*", "rev-vdW-DF2": [-0.07, 1.82, -4.8, -1.5, 0.8], "r²SCAN+rVV10": [0.08, 2.07, -7.4, -3.7, -1.0], "optB88-vdW": [-0.06, 1.74, -3.9, -0.8, 1.4], "RPBE": [0.18, 1.68, -3.2, -0.2, 1.9], "bonds_at_the_saddle": "C–C 2.32 Å", "log10_prefactor": 14.5}, {"step": "CHCHCHCC* → CHCC* + C2H2*", "rev-vdW-DF2": [0.37, 1.68, -3.7, -0.7, 1.5], "r²SCAN+rVV10": [0.25, 1.77, -4.7, -1.5, 0.8], "optB88-vdW": [0.29, 1.68, -3.8, -0.7, 1.4], "RPBE": [0.23, 1.63, -3.1, -0.2, 1.9], "bonds_at_the_saddle": "C–C 2.24 Å", "log10_prefactor": 14.1}, {"step": "CHCC* → CCC* + H*", "rev-vdW-DF2": [0.2, 1.14, 2.2, 4.0, 5.3], "r²SCAN+rVV10": [0.16, 1.25, 1.0, 3.0, 4.5], "optB88-vdW": [0.19, 1.18, 1.7, 3.6, 5.0], "RPBE": [0.27, 1.24, 1.1, 3.2, 4.6], "bonds_at_the_saddle": "C–H 1.72 Å", "log10_prefactor": 14.1}, {"step": "C2H2* → C2H2(g)", "rev-vdW-DF2": [2.67, 2.67, -10.6, -5.8, -2.4], "r²SCAN+rVV10": [2.96, 2.96, -13.6, -8.3, -4.5], "optB88-vdW": [2.61, 2.61, -9.9, -5.2, -1.9], "RPBE": [2.07, 2.07, -4.2, -0.5, 2.1], "log10_prefactor": 17.8}, {"step": "2 H* → H2*", "times": "7/2", "note": "Its top is the highest of several saddles.", "rev-vdW-DF2": [0.68, 1.35, -0.7, 1.9, 3.7], "r²SCAN+rVV10": [0.78, 1.51, -2.5, 0.4, 2.5], "optB88-vdW": [0.68, 1.31, -0.3, 2.2, 4.0], "RPBE": [0.61, 1.27, 0.1, 2.6, 4.3], "bonds_at_the_saddle": "H–H 0.77 Å", "log10_prefactor": 13.7}, {"step": "H2* → H2(g)", "times": "7/2", "rev-vdW-DF2": [0.23, 0.23, 13.0, 13.1, 13.1], "r²SCAN+rVV10": [0.3, 0.3, 12.4, 12.8, 13.1], "optB88-vdW": [0.16, 0.16, 13.0, 13.1, 13.1], "RPBE": [0.02, 0.02, 13.0, 13.1, 13.1], "log10_prefactor": 15.1}]}, {"dose": "SiH2Cl2", "sum": "Nb(cyclo[CCHCHCHCH])* + 4 SiH2Cl2(g) + CCC* → NbSi2(s) + 2 SiCl2(g) + 4 C2H2(g) + 4 HCl(g)", "steps": [{"step": "Nb(cyclo[CCHCHCHCH])* → Nb* + cyclo[CCHCHCHCH]*", "note": "Its top is the highest of several saddles.", "rev-vdW-DF2": [1.46, 2.76, -15.9, -10.8, -7.2], "r²SCAN+rVV10": [1.2, 2.89, -17.2, -11.9, -8.2], "optB88-vdW": [1.45, 2.73, -15.5, -10.5, -7.0], "RPBE": [1.72, 2.91, -17.4, -12.1, -8.3], "bonds_at_the_saddle": "Nb–C 3.70 Å", "log10_prefactor": 13.5}, {"step": "cyclo[CCHCHCHCH]* → cyclo[CCCHCHCH]* + H*", "values": "as above"}, {"step": "cyclo[CCCHCHCH]* → CHCHCHCC*", "values": "as above"}, {"step": "CHCHCHCC* → CHCC* + C2H2*", "values": "as above"}, {"step": "SiH2Cl2(g) → SiH2Cl2*", "times": "4", "rev-vdW-DF2": [-0.94, 0.0, 4.9, 4.9, 4.8], "r²SCAN+rVV10": [-0.94, 0.0, 4.9, 4.9, 4.8], "optB88-vdW": [-0.79, 0.0, 4.9, 4.9, 4.8], "RPBE": [-0.02, 0.0, 1.1, 1.1, 1.2]}, {"step": "SiH2Cl2* → SiHCl2* + H*", "times": "4", "rev-vdW-DF2": [-0.41, 0.02, 13.0, 13.1, 13.1], "r²SCAN+rVV10": [-0.52, 0.03, 13.0, 13.1, 13.1], "optB88-vdW": [-0.5, 0.04, 13.0, 13.1, 13.1], "RPBE": [-0.42, 0.03, 13.0, 13.1, 13.1], "bonds_at_the_saddle": "Si–H 1.95 Å", "log10_prefactor": 13.3}, {"step": "SiHCl2* → SiHCl* + Cl*", "times": "2", "rev-vdW-DF2": [-0.68, 0.09, 11.5, 11.6, 11.7], "r²SCAN+rVV10": [-0.69, 0.17, 10.6, 10.9, 11.1], "optB88-vdW": [-0.52, 0.22, 10.1, 10.5, 10.8], "RPBE": [-0.63, 0.23, 10.0, 10.4, 10.7], "bonds_at_the_saddle": "Si–Cl 2.40 Å", "log10_prefactor": 12.4}, {"step": "SiHCl2* → SiCl2* + H*", "times": "2", "rev-vdW-DF2": [0.28, 11.2, 11.6, 11.9], "r²SCAN+rVV10": [-0.22, 0.41, 9.7, 10.4, 10.9], "optB88-vdW": [-0.19, 0.41, 9.7, 10.4, 10.9], "RPBE": [-0.26, 0.33, 10.6, 11.1, 11.5], "bonds_at_the_saddle": "Si–H 2.16 Å", "log10_prefactor": 14.0}, {"step": "SiCl2* → SiCl2(g)", "times": "2", "rev-vdW-DF2": [2.05, 2.05, -4.3, -0.7, 1.8], "r²SCAN+rVV10": [2.34, 2.34, -7.4, -3.3, -0.4], "optB88-vdW": [2.02, 2.02, -4.0, -0.4, 2.0], "RPBE": [1.42, 1.42, 2.5, 4.9, 6.5], "log10_prefactor": 17.3}, {"step": "SiHCl* → SiCl* + H*", "times": "2", "rev-vdW-DF2": [-0.41, 0.05, 12.8, 12.9, 12.9], "r²SCAN+rVV10": [-0.5, 0.04, 12.9, 13.0, 13.0], "optB88-vdW": [-0.42, 0.06, 12.8, 12.8, 12.9], "RPBE": [-0.32, 0.14, 11.9, 12.1, 12.3], "bonds_at_the_saddle": "Si–H 1.94 Å", "log10_prefactor": 13.3}, {"step": "SiCl* → Cl* + Si*", "times": "2", "rev-vdW-DF2": [-0.1, 0.69, 5.3, 6.6, 7.5], "r²SCAN+rVV10": [-0.1, 0.89, 3.1, 4.8, 5.9], "optB88-vdW": [-0.16, 0.71, 5.1, 6.4, 7.3], "RPBE": [0.0, 0.83, 3.8, 5.3, 6.4], "bonds_at_the_saddle": "Si–Cl 2.62 Å", "log10_prefactor": 12.6}, {"step": "Nb* → Nb(s)", "reaction_energy_eV": {"rev-vdW-DF2": -0.3, "r²SCAN+rVV10": 0.05, "optB88-vdW": -0.34, "RPBE": -0.16}}, {"step": "1/2 Nb(s) + Si* → 1/2 NbSi2(s)", "times": "2", "reaction_energy_eV": {"rev-vdW-DF2": -0.68, "r²SCAN+rVV10": -0.78, "optB88-vdW": -0.56, "RPBE": -0.66}}, {"step": "CHCC* → C2* + CH*", "times": "2", "rev-vdW-DF2": [0.43, 1.38, -1.5, 1.0, 2.7], "r²SCAN+rVV10": [0.39, 1.42, -2.0, 0.6, 2.4], "optB88-vdW": [0.46, 1.39, -1.7, 0.8, 2.6], "RPBE": [0.4, 1.39, -1.7, 0.8, 2.6], "bonds_at_the_saddle": "C–C 2.00 Å", "log10_prefactor": 13.1}, {"step": "CH* → C* + H*", "rev-vdW-DF2": [0.58, 1.52, -1.7, 0.9, 2.7], "r²SCAN+rVV10": [0.68, 1.69, -3.5, -0.6, 1.5], "optB88-vdW": [0.6, 1.57, -2.3, 0.4, 2.3], "RPBE": [0.72, 1.64, -3.0, -0.1, 1.9], "bonds_at_the_saddle": "C–H 1.64 Å", "log10_prefactor": 14.3}, {"step": "CCC* + H* → CHCC*", "rev-vdW-DF2": [-0.2, 0.94, 3.6, 5.3, 6.4], "r²SCAN+rVV10": [-0.16, 1.09, 2.0, 3.9, 5.3], "optB88-vdW": [-0.19, 0.99, 3.0, 4.8, 6.1], "RPBE": [-0.27, 0.97, 3.3, 5.0, 6.2], "bonds_at_the_saddle": "C–H 1.72 Å", "log10_prefactor": 13.5}, {"step": "C2* + H* → CHC*", "times": "2", "rev-vdW-DF2": [-0.69, 0.95, 3.2, 4.9, 6.1], "r²SCAN+rVV10": [-0.72, 1.06, 2.0, 3.9, 5.2], "optB88-vdW": [-0.74, 0.93, 3.4, 5.0, 6.2], "RPBE": [-0.78, 0.94, 3.3, 4.9, 6.1], "bonds_at_the_saddle": "C–H 1.58 Å", "log10_prefactor": 13.2}, {"step": "CH* + C* → CHC*", "rev-vdW-DF2": [-0.39, 0.78, 4.8, 6.2, 7.2], "r²SCAN+rVV10": [-0.43, 0.86, 3.9, 5.5, 6.6], "optB88-vdW": [-0.35, 0.83, 4.2, 5.8, 6.8], "RPBE": [-0.49, 0.75, 5.1, 6.4, 7.4], "bonds_at_the_saddle": "C–C 2.00 Å", "log10_prefactor": 13.1}, {"step": "CHC* + H* → C2H2*", "times": "3", "rev-vdW-DF2": [0.17, 1.05, 2.4, 4.3, 5.7], "r²SCAN+rVV10": [0.12, 1.21, 0.8, 3.0, 4.5], "optB88-vdW": [0.15, 1.13, 1.6, 3.7, 5.1], "RPBE": [-0.01, 1.07, 2.2, 4.2, 5.5], "bonds_at_the_saddle": "C–H 1.50 Å", "log10_prefactor": 13.6}, {"step": "C2H2* → C2H2(g)", "times": "4", "values": "as above"}, {"step": "Cl* + H* → HCl*", "times": "4", "rev-vdW-DF2": [1.67, 1.72, -4.6, -1.4, 0.9], "r²SCAN+rVV10": [1.86, 1.88, -6.3, -2.8, -0.3], "optB88-vdW": [1.62, 1.7, -4.4, -1.2, 1.0], "RPBE": [1.36, 1.48, -2.0, 0.8, 2.7], "bonds_at_the_saddle": "Cl–H 1.36 Å", "log10_prefactor": 13.7}, {"step": "HCl* → HCl(g)", "times": "4", "rev-vdW-DF2": [0.23, 0.23, 11.8, 12.1, 12.3], "r²SCAN+rVV10": [0.23, 0.23, 11.9, 12.1, 12.3], "optB88-vdW": [0.27, 0.27, 11.4, 11.8, 12.0], "RPBE": [-0.02, 0.0, 13.0, 13.1, 13.1], "log10_prefactor": 14.1}]}]}, "competing_reactions": {"fastest_steps_of_each_reactant_and_ligand": {"NbH3Cp2*": [{"step": "NbH3Cp2* → NbH3(cyclo[CCHCHCHCH])(Cp)* + H*", "values": "as above"}, {"step": "NbH3Cp2* → NbH2Cp2* + H*", "rev-vdW-DF2": [-1.08, 0.28, 10.2, 10.6, 10.8], "r²SCAN+rVV10": [-1.2, 0.25, 10.6, 10.9, 11.1], "optB88-vdW": [-1.03, 0.42, 8.8, 9.4, 9.9], "RPBE": [-0.94, 0.78, 4.9, 6.2, 7.2], "bonds_at_the_saddle": "Nb–H 2.72 Å", "log10_prefactor": 13.1}, {"step": "NbH3Cp2* → NbH3(Cp)* + (Cp)*", "rev-vdW-DF2": [-1.43, 0.37, 8.8, 9.3, 9.7], "r²SCAN+rVV10": [-1.52, 0.46, 7.9, 8.6, 9.1], "optB88-vdW": [-1.28, 0.44, 8.1, 8.8, 9.3], "RPBE": [-1.0, 0.71, 5.1, 6.3, 7.2], "bonds_at_the_saddle": "Nb–C 2.73 Å", "log10_prefactor": 12.6}, {"step": "NbH3Cp2* → NbH3Cp2(g)", "rev-vdW-DF2": [1.51, 1.51, 2.1, 4.8, 6.6], "r²SCAN+rVV10": [1.64, 1.64, 0.6, 3.5, 5.6], "optB88-vdW": [1.54, 1.54, 1.7, 4.4, 6.3], "RPBE": [0.16, 0.16, 13.0, 13.1, 13.1], "log10_prefactor": 18.0}], "SiH2Cl2*": [{"step": "SiH2Cl2* → SiHCl2* + H*", "values": "as above"}, {"step": "SiH2Cl2* → SiH2Cl* + Cl*", "rev-vdW-DF2": [-0.71, 10.3, 10.7, 10.9], "r²SCAN+rVV10": [-0.79, 0.19, 10.5, 10.8, 11.1], "optB88-vdW": [-0.64, 0.26, 9.8, 10.3, 10.6], "RPBE": [-0.6, 10.3, 10.7, 11.0], "bonds_at_the_saddle": "Cl–Si 2.58 Å", "log10_prefactor": 12.5}, {"step": "SiH2Cl2* → SiH2Cl2(g)", "rev-vdW-DF2": [0.94, 0.94, 7.1, 8.7, 9.9], "r²SCAN+rVV10": [0.94, 0.94, 7.1, 8.8, 9.9], "optB88-vdW": [0.79, 0.79, 8.7, 10.1, 11.0], "RPBE": [0.02, 0.02, 13.0, 13.1, 13.1], "log10_prefactor": 17.0}], "(Cp)*": [{"step": "(Cp)* → cyclo[CCHCHCHCH]* + H*", "rev-vdW-DF2": [-0.51, 0.97, 4.5, 6.1, 7.2], "r²SCAN+rVV10": [-0.63, 1.01, 4.1, 5.7, 6.9], "optB88-vdW": [-0.46, 0.99, 4.3, 5.9, 7.1], "RPBE": [-0.25, 0.86, 5.7, 7.1, 8.1], "bonds_at_the_saddle": "C–H 1.53 Å", "log10_prefactor": 14.6}, {"step": "(Cp)* → CHCHCHCHCH*", "rev-vdW-DF2": [-0.32, 1.23, 0.1, 2.3, 3.8], "r²SCAN+rVV10": [-0.26, 1.27, -0.3, 1.9, 3.5], "optB88-vdW": [-0.27, 1.32, -0.9, 1.5, 3.1], "RPBE": [0.07, 1.54, -3.2, -0.4, 1.5], "bonds_at_the_saddle": "C–C 2.03 Å", "log10_prefactor": 13.1}]}, "the_precursor_alone": {"about": "One dose and purge of the precursor on the clean face at 400 °C, in rev-vdW-DF2's simulation.", "gases_given_off_less_taken_up_per_nm2": {"H2(g)": 5.9, "NbH3Cp2(g)": -1.9, "C2H2(g)": 0.31, "CpH(g)": 0.015, "SiH4(g)": 0.0076}, "left_on_each_nm2": {"Nb(cyclo[CCHCHCHCH])*": 1.9, "Si*": 1.5, "CHCHCHCC*": 0.96, "CCC*": 0.66, "cyclo[CH(Si)CHCHCHCH]*": 0.27, "cyclo[CCCHCHCH]*": 0.085}, "one_of_its_routes": "NbH3Cp2(g) → Nb(cyclo[CCHCHCHCH])* + CHCHCHCC* + 3 H2(g)", "steps": [{"step": "NbH3Cp2(g) → NbH3Cp2*", "values": "as above"}, {"step": "NbH3Cp2* → NbH3(cyclo[CCHCHCHCH])(Cp)* + H*", "values": "as above"}, {"step": "NbH3(cyclo[CCHCHCHCH])(Cp)* → NbH3(Cp)* + cyclo[CCHCHCHCH]*", "values": "as above"}, {"step": "NbH3(Cp)* → NbH2(Cp)* + H*", "values": "as above"}, {"step": "NbH2(Cp)* → NbH(Cp)* + H*", "values": "as above"}, {"step": "NbH(Cp)* → Nb(Cp)* + H*", "values": "as above"}, {"step": "Nb(Cp)* → Nb(cyclo[CCHCHCHCH])* + H*", "values": "as above"}, {"step": "cyclo[CCHCHCHCH]* → cyclo[CCCHCHCH]* + H*", "values": "as above"}, {"step": "cyclo[CCCHCHCH]* → CHCHCHCC*", "values": "as above"}, {"step": "2 H* → H2*", "times": "3", "values": "as above"}, {"step": "H2* → H2(g)", "times": "3", "values": "as above"}]}, "by_thermodynamics": {"about": "Each reactant's most favourable overall reaction by itself or with the film, whatever its rate, among the calculated solids and this network's gases, by rev-vdW-DF2's free energy at 300 °C.", "NbH3Cp2": {"reaction": "3 NbSi2(s) + NbH3Cp2(g) → 4 NbC(s) + 6 SiC(s) + 13/2 H2(g)", "electronic energy, and free energy at 200, 300 and 400 °C with each gas at 1 bar, in eV": {"rev-vdW-DF2": [-4.3, -8.29, -8.86, -9.45], "r²SCAN+rVV10": [-4.55, -8.54, -9.11, -9.7], "optB88-vdW": [-5.25, -9.25, -9.82, -10.4], "RPBE": [-0.96, -4.95, -5.52, -6.11]}, "agreement": "The functionals agree on the sign at 300 °C, where they differ by up to 4.30 eV, or 52% of its mean size."}, "SiH2Cl2": {"reaction": "SiH2Cl2(g) → 1/2 Si(s) + 1/2 SiCl4(g) + H2(g)", "electronic energy, and free energy at 200, 300 and 400 °C with each gas at 1 bar, in eV": {"rev-vdW-DF2": [-0.11, -0.29, -0.31, -0.35], "r²SCAN+rVV10": [-0.09, -0.27, -0.3, -0.33], "optB88-vdW": [-0.08, -0.26, -0.29, -0.32], "RPBE": [0.05, -0.13, -0.16, -0.19]}, "agreement": "The functionals agree on the sign at 300 °C, where they differ by up to 0.15 eV, or 57% of its mean size."}}, "decomposition_in_the_gas": {"method": "Single points in Gaussian bases in our DFT code, on PBE0-D3(BJ) structures, for the single steps that a search with the learned potential OrbMol-v2 found likeliest. Saddles have transition-state theory's rates, and bonds that break without one a ceiling, from rejoining at every collision. The rates are for 10 Pa of the vapour in 100 Pa of N2, and are forward ones alone, so less is lost where the products rejoin. Surfaces, chains and routes of several steps aren't counted, and can be far faster. Against 5 measured rates of silanes' and aluminium alkyls' eliminations at high pressure, the rates were off by a mean factor of 18.1 in ωB97M-V, 19.8 in PBE0-D3(BJ) and 86.0 in r²SCAN-D4. As free-energy barriers, in ωB97M-V, 8 differences between them of over 0.2 eV (0.68 on average) were 29% off, and 100% had the right sign. So ωB97M-V missed our pass mark (tenfold, with differences under 50% off and 85% right in sign). No transition metal's rate was checked, nor the slowing at low pressure. These rates aren't in the simulation.", "NbH3Cp2": {"fastest_at_400_°C": "NbH3Cp2 → NbHCp2 + H2", "doubts": ["Some of these results are doubtful; see the notes after them."], "log10 of a ceiling on the calculated channels' forward rate per second at 200, 300 and 400 °C": {"ωB97M-V": [6.1, 6.6, 6.7], "PBE0-D3(BJ)": [5.9, 6.5, 6.7], "r²SCAN-D4": [5.9, 6.5, 6.7], "ωB97M(2)": [5.7, 6.4, 6.7], "CCSD(T)": [5.7, 6.4, 6.7]}, "notes_on_the_results": {"doubts": ["The fastest channel, NbH3Cp2 → NbHCp2 + H2, needs a change of spin, so its real rate may be lower by many powers of ten."]}}, "SiH2Cl2": {"fastest_at_400_°C": "SiH2Cl2 → SiHCl + HCl", "log10 of the calculated channels' forward rate per second at 200, 300 and 400 °C": {"ωB97M-V": [-18.9, -13.3, -9.4], "PBE0-D3(BJ)": [-17.4, -12.1, -8.4], "r²SCAN-D4": [-18.2, -12.7, -8.9], "ωB97M(2)": [-19.7, -14.0, -10.0], "CCSD(T)": [-19.3, -13.6, -9.7]}}}}, "simulated_growth": {"about": "Simulated every 25 °C. Growth is the metal's atoms a nm² in the last cycle, and counts from 0.15. It's unlimited, as in chemical vapour deposition, if it's over 30 or if a dose of the precursor by itself still deposits over a quarter as much after 200 to 1,900 s of it, on the shared steps, which lack any traps or routes that this cycle's add. That deposit may then still be changing, by tenfold or more. What one reactant deposits otherwise is named at about that share, and etching is a net loss of the metal. Such rates assume an endless supply of gas. Self-limited growth needn't be saturated, since the cycle may clear the residues that stop a reactant by itself. A window is where growth is self-limited, the metal's share of the deposit is within 9 at.% of the film's, the precursor doesn't go on depositing with its residues, and no foreign solid is named. One is named only if it's favoured at the end of every dose (in unlimited growth, of the precursor's), among the elements and the incomplete set of compounds, nearly all binary, that were calculated. The face also has to hold over one atom a nm² of each of its foreign elements, even if only in whole ligands, so a solid may be favoured within a window too. Of several, the one that gains most for each of its atoms is named, though another may be more stable. Wherever growth passed those tests as self-limited, up to five cycles were also run with the precursor's dose 100 times as long, and likewise with that of any co-reactant with Al or Zn. The precursor's part of a deposit is its metal, and that co-reactant's is all the rest. Unless that part was then under 4.5 atoms a nm², or under 7.5 times the usual growth, whole runs followed with the dose 10 and 100 times as long, and one that swings gives its mean. A rise from one length to the next is steep if each usual dose's length adds over 0.15 atoms a nm², and over a quarter of the usual growth. Growth doesn't count as self-limited where that part passes 45 atoms a nm² (80 for the precursor on a metal, with a co-reactant of Si or B, or with one of Al or Zn where the precursor alone deposits under 0.15) with or after a steep rise, even if it then levels off. Where the hundredfold dose gave under 45, but over 13.5 and over 22.5 times the usual growth, a dose 1,000 times as long was run too, which counts only if its own rise is steep. All those runs start from the clean face, which a longer dose can poison sooner, so a rise can be missed. The amounts are given up to 400 °C, and not for the further runs. All four functionals put every checked deposition from a halide, a carbonyl or RuO4 too far uphill, by about half of its enthalpy's mean size, so a lack of growth, or etching, may be false even where they agree.", "doubt": "The precursor's carbon has no sink in the model's main runs, so any that stays shuts the face, and limits the growth by assumption. A lack of deposition by the precursor alone, or a window's upper end, is therefore no sign that it's stable. In the other limit, if its carbon can also become graphite with no barrier, which may be too easy, the precursor alone first goes on depositing at 625 °C in rev-vdW-DF2. Only bare C atoms and chains become graphite, so any other fragments can jam the face, and delay that by over 100 K. Near or below the simulated amounts of Nb(Cp)*, Cl* and Si*, DFT's layers rebuild the face or react, so their saturation is unsure, and a real face may go on reacting.", "rev-vdW-DF2": {"outcomes": {"50 to 125 °C": "no growth of NbSi2", "150 to 600 °C": "no growth of NbSi2, with solid SiC favoured", "625 °C": "self-limited growth, with solid SiC favoured", "650 °C": "no growth of NbSi2, with solid SiC favoured"}, "°C": [100, 150, 200, 250, 300, 350, 400], "Nb in a cycle": [0, 0, 0, -0.013, -0.035, -0.016, -0.039], "Si in a cycle": [0, 0, 0, -0.025, -0.07, -0.033, -0.078], "Nb from the precursor alone, with no sink for its carbon": [0, 0, 0, 0, 0, 0, 0], "Nb from the precursor alone, if its residues can form solids, and its carbon graphite, with no barrier": [0, 0, 0, 0, 0, 0, 0], "C left in broken ligands by its first dose": [13, 13, 13, 16, 20, 20, 18], "at_400_°C_where_the_cycles_give_no_growth": {"left_on_each_nm2": {"Nb(cyclo[CCHCHCHCH])*": 3.9, "Cl*": 3.8, "Si*": 0.56, "SiCl*": 0.34}}}, "r²SCAN+rVV10": {"outcomes": {"50 to 200 °C": "no growth of NbSi2", "225 to 650 °C": "no growth of NbSi2, with solid SiC favoured"}, "°C": [100, 150, 200, 250, 300, 350, 400], "Nb in a cycle": [0, 0, 0, 0, 0, 0, 0], "Si in a cycle": [0, 0, 0, 0, 0, 0, 0], "Nb from the precursor alone, with no sink for its carbon": [0, 0, 0, 0, 0, 0, 0], "Nb from the precursor alone, if its residues can form solids, and its carbon graphite, with no barrier": [0, 0, 0, 0, 0, 0, 0], "C left in broken ligands by its first dose": [14, 13, 13, 13, 18, 23, 21], "at_400_°C_where_the_cycles_give_no_growth": {"left_on_each_nm2": {"Nb(cyclo[CCHCHCHCH])*": 3.9, "Si*": 2.4, "SiCl*": 1.8, "Cl*": 1.3}}}, "optB88-vdW": {"outcomes": {"50 to 100 °C": "no growth of NbSi2", "125 to 650 °C": "no growth of NbSi2, with solid SiC favoured"}, "°C": [100, 150, 200, 250, 300, 350, 400], "Nb in a cycle": [0, 0, 0, -0.028, -0.078, -0.079, -0.094], "Si in a cycle": [0, 0, 0, -0.055, -0.16, -0.16, -0.19], "Nb from the precursor alone, with no sink for its carbon": [0, 0, 0, 0, 0, 0, 0], "Nb from the precursor alone, if its residues can form solids, and its carbon graphite, with no barrier": [0, 0, 0, 0, 0, 0, 0], "still_changing_in_the_last_cycle": "575 °C", "C left in broken ligands by its first dose": [13, 12, 11, 10, 14, 17, 16], "at_400_°C_where_the_cycles_give_no_growth": {"left_on_each_nm2": {"Nb(cyclo[CCHCHCHCH])*": 3.7, "Cl*": 3.4, "Si*": 1.2, "SiCl*": 0.24}}}, "RPBE": {"outcomes": {"50 to 650 °C": "no growth of NbSi2"}, "°C": [100, 150, 200, 250, 300, 350, 400], "Nb in a cycle": [0, 0, -0.0054, 0, 0, 0, 0], "Si in a cycle": [0, 0, -0.011, 0, 0, 0, 0], "Nb from the precursor alone, with no sink for its carbon": [0, 0, 0, 0, 0, 0, 0], "Nb from the precursor alone, if its residues can form solids, and its carbon graphite, with no barrier": [0, 0, 0, 0, 0, 0, 0], "C left in broken ligands by its first dose": [0, 0, 0, 0, 0, 0, 0], "at_400_°C_where_the_cycles_give_no_growth": {"left_on_each_nm2": {"Si*": 6.2}}}, "rev-vdW-DF2, if every adsorbate crowds every other": {"50 to 75 °C": "no growth of NbSi2", "100 to 150 °C": "no growth of NbSi2, with solid Nb3Cl8 favoured", "175 to 225 °C": "no growth of NbSi2, with solid Nb6C5 favoured", "250 to 325 °C": "no growth of NbSi2, with solid NbC favoured", "350 to 525 °C": "no growth of NbSi2, with solid SiC favoured", "550 °C": "no growth of NbSi2, with solid C favoured", "575 °C": "no growth of NbSi2, with solid SiC favoured", "600 to 650 °C": "self-limited growth, with solid SiC favoured"}, "rev-vdW-DF2, if a metal atom can join or leave the film with one halogen, as at a kink": {"50 to 125 °C": "no growth of NbSi2", "150 °C": "no growth of NbSi2, with solid SiC favoured", "175 to 250 °C": "etching, with solid SiC favoured", "275 to 350 °C": "etching, with solid SiC favoured; a dose converts or removes nearly all of the main solid within reach, so the amounts may depend on that assumed depth", "375 to 400 °C": "etching, with solid SiC favoured", "425 to 600 °C": "no growth of NbSi2, with solid SiC favoured", "625 °C": "self-limited growth, with solid SiC favoured", "650 °C": "no growth of NbSi2, with solid SiC favoured"}}, "one_simulated_cycle": {"about": "Cycle 52 of rev-vdW-DF2's simulation at 625 °C, on each nm². Only the largest amounts are given.", "doses": [{"dose": "NbH3Cp2", "gases_given_off_less_taken_up": {"H2(g)": 1.3, "C2H2(g)": 0.4, "NbH3Cp2(g)": -0.33}, "left_after_its_purge": {"Si*": 13, "CCC*": 2.4, "Nb(cyclo[CCHCHCHCH])*": 1.9}, "change_in_solids": {"NbSi2(s)": 0.11}}, {"dose": "SiH2Cl2", "gases_given_off_less_taken_up": {"SiH2Cl2(g)": -2200, "SiCl2(g)": 2200, "H2(g)": 2200, "HCl(g)": 1.3, "C2H2(g)": 1.2, "CH3(g)": 0.023}, "left_after_its_purge": {"Si*": 14, "CCC*": 1.9, "Nb(cyclo[CCHCHCHCH])*": 1.7}, "change_in_solids": {"NbSi2(s)": 0.22}}]}, "simulated_window_up_to_400_°C": {"rev-vdW-DF2": "none", "r²SCAN+rVV10": "none", "optB88-vdW": "none", "RPBE": "none", "agreement": "No functional has one.", "rev-vdW-DF2, if every adsorbate crowds every other": "none", "rev-vdW-DF2, if a metal atom can join or leave the film with one halogen, as at a kink": "none"}}